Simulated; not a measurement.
{"material": "amorphous Zr₆₆.₇Ni₃₃.₃", "nominal_atomic_percent": {"Ni": 33.3, "Zr": 66.7}, "how_its_cells_were_made": "The learned potential PET-MAD-S 1.6 cooled 6 melts of about 99 atoms (starting temperature 1700 to 2000 K) at 14 to 16 K/ps, with its pressure corrected to DFT's, to 45% of their starting temperature, and then to 300 K in a few ps. VASP, in r²SCAN at one k-point, without spin, then relaxed each glass's atoms and volume at 0 K. So fast a quench leaves more disorder than a real glass has, and the composition may really crystallise or unmix.", "cells": 6, "density": {"method": "The volume that VASP's r²SCAN gave after the learned potential's quench.", "known_error": "Against 31 measured amorphous metals it was 3% high on average, and its root-mean-square error in a change was 9%.", "g_per_cm3": 7.09}, "resistivity": {"method": "Calculated by the Kubo–Greenwood formula, in r²SCAN without spin, by our plane-wave PAW DFT code, at 500 eV on a shifted 3×3×3 mesh. The formula's delta function is broadened to a half-width of 0.1 eV at 1/e of its height. The cells' conductivities are averaged over the axes and then over the cells. The structure is VASP's relaxed one, with no thermal motion, so the temperature enters only by the Fermi function. Spin–orbit coupling, localisation beyond the cell, and a real sample's impurities, voids and surfaces are left out.", "known_error": "It narrowly missed our bar on 93 measured amorphous metals with under 40% of Mn, Fe and Co. It was about 10% low on average, and the root-mean-square error of the logarithm was 26% (32% among films), against 53% for one constant. By a split made afterwards, the 71 that are based on transition metals give 21% against 28%, with 83% of clearly different pairs in the right order, where our bar is 85%. All ten that measure over 300 µΩ cm came out at 0.4 to 0.7 of that. Only one of the 93 held nitrogen, and none was a boride or phosphide of an early transition metal.", "numerical_tests": "In tests on other cells, a 4×4×4 mesh moved seven resistivities by −2 to +7%. In PBEsol, 200 atoms moved three glasses' by about 1%, and raised a better conductor's by 19%. Our own sum on VASP's matrix elements agreed within 3% in three cells, in r²SCAN and PBEsol.", "cautions": ["Some of these results are doubtful; see the notes after them."], "at_300_k_microohm_cm": 168.0, "its_standard_error_over_the_cells": 1.0, "by_cell_microohm_cm": {"1": 171.0, "2": 162.0, "3": 168.0, "4": 167.0, "5": 166.0, "6": 172.0}, "at_other_broadenings_microohm_cm": {"0.05 eV": 174.0, "0.2 eV": 161.0, "0.4 eV": 154.0}, "notes_on_the_results": {"cautions": ["In cells 3 and 5, the program found no broadening at which the conductivity is level at 300 K.", "Among the checked alloys that were calculated at 100 to 200 µΩ cm, one constant did as well as this method (22%), so a small difference from another such alloy may not be real."]}}, "thermal_conductivity": {"method": "The electrons' part is from the same Kubo–Greenwood sums, in r²SCAN without spin, by our plane-wave PAW DFT code. The vibrations' part is by the harmonic theory of Allen and Feldman, in r²SCAN without spin, by our plane-wave PAW DFT code. That relaxed the atoms of cells 1 and 2 again, and found the force constants by perturbation theory, at 500 eV and Γ with the levels smeared by 0.2 eV. They were interpolated to 4×4×4 wavevectors, and the theory's delta function was given a standard deviation of 0.47 meV. The structure is frozen at every temperature. Anharmonicity and the long free paths of sound waves are left out.", "known_error": "It failed our check on 17 totals from laboratories, with a root-mean-square error of the logarithm of 44%, against 42% for a guess from one resistivity for all. Without one paper's three Fe–Sn films, whose values are indirect, those are 27 and 39%. By a split made afterwards, the seven non-magnetic ones, all bulk glasses of Zr or Pd, give 9 and 15%, but are too few to judge by. The electrons' part has the resistivity's error. In five non-magnetic glasses the vibrations' part was 0.4 to 0.8 of what the measured total leaves after the Wiedemann–Franz law. Only room temperature was compared.", "cautions": ["Some of these results are doubtful; see the notes after them."], "total_at_300_k_w_per_m_k": 5.04, "electrons_part_at_300_k_w_per_m_k": 4.43, "their_lorenz_number_v2_per_k2": 2.47e-08, "vibrations_part_at_300_k_w_per_m_k": 0.61, "total_by_temperature_w_per_m_k": {"100 K": 1.96, "150 K": 2.75, "200 K": 3.52, "250 K": 4.28, "300 K": 5.04, "400 K": 6.57, "500 K": 8.13, "600 K": 9.72}, "notes_on_the_results": {"cautions": ["In cell 2, some interpolated modes away from Γ are imaginary, and are left out."]}}, "thermopower": {"method": "The same Kubo–Greenwood sums, in r²SCAN without spin, by our plane-wave PAW DFT code.", "known_error": "It isn't converged in the mesh or the broadening, and halving or doubling that flipped its sign in about a third of 270 alloys. In three papers' nine glasses, eight of them based on Ca or Ga, its sign was right, and its root-mean-square error was 4 µV/K, against 6 for guessing zero. It didn't follow their changes with composition.", "at_300_k_microvolt_per_k": 3.1, "its_standard_error_over_the_cells": 0.6, "at_other_broadenings_microvolt_per_k": {"0.05 eV": 4.8, "0.2 eV": 1.3}}, "density_of_states": {"method": "Our sums over the same levels, in r²SCAN without spin, by our plane-wave PAW DFT code, each broadened by exp(−x²/s²) with s = 0.15 eV, and counting both spins.", "known_error": "It wasn't checked against measurements. A measured Sommerfeld coefficient is larger than the bare one, by the electrons' coupling to vibrations and spins.", "at_the_fermi_level_per_ev_and_atom": 0.96, "bare_sommerfeld_coefficient_mj_per_k2_and_mole_of_atoms": 2.3, "by_depth_below_the_fermi_level_per_ev_and_atom": {"0.5 eV": 1.1, "1 eV": 1.03, "1.5 eV": 1.06, "2 eV": 1.75, "2.5 eV": 2.31, "3 eV": 1.87, "3.5 eV": 1.22, "4 eV": 0.44, "4.5 eV": 0.28, "5 eV": 0.18, "5.5 eV": 0.12, "6 eV": 0.09, "6.5 eV": 0.06, "7 eV": 0.0, "7.5 eV": 0.0, "8 eV": 0.0}}, "thermodynamics": {"method": "Our harmonic sums over the modes of cells 1 and 2, in r²SCAN without spin, by our plane-wave PAW DFT code, at constant volume and with no part for electrons or spins.", "known_error": "They weren't checked against measurements. They leave out anharmonicity, expansion, the glass transition and the configurational entropy.", "heat_capacity_j_per_g_k": {"100 K": 0.221, "150 K": 0.264, "200 K": 0.282, "250 K": 0.292, "300 K": 0.297, "400 K": 0.303, "500 K": 0.305, "600 K": 0.307}, "vibrational_entropy_at_300_k_j_per_k_and_mole_of_atoms": 38.1, "zero_point_energy_mev_per_atom": 25.8}, "run_times": ["r²SCAN ground state and Kubo–Greenwood sums in our DFT code, 6 runs (99 to 100 atoms): 348 to 389 s each on 16 vCPUs (AMD EPYC).", "r²SCAN relaxation, perturbation theory and Allen–Feldman sums in our DFT code, 2 runs (99 atoms): 3,812 to 3,839 s each on 16 vCPUs (AMD EPYC)."]}